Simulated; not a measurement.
{"material": "amorphous Zn₃₀Ga₂₉In₂₂Zr₁₉ oxide", "family": "amorphous oxide semiconductors", "design": {"base": "Zn", "second": "Zr", "second_percent": 19, "third": "Ga", "third_percent": 29, "fourth": "In", "fourth_percent": 22}, "nominal_atomic_percent": {"Ga": 11.86, "In": 9.0, "O": 59.1, "Zn": 12.27, "Zr": 7.77}, "method": "One cell of this glass, which learned potentials quenched from the melt and DFT then relaxed. One cell's values scatter about the glass's. Springs kept the hot anions from pairing. So fast a quench leaves more disorder than a real glass has, and the composition may really crystallise or unmix. VASP then calculated the cells in r²SCAN+rVV10 at one k-point, without spin. A cell counts as relaxed if no force is over 0.15 eV/Å. A learned potential proposes how the ions follow a strain or a field, and directions in which it slides are pinned. That can leave one cell's modulus a fifth too high. The moduli are Voigt's averages, an upper bound. Neighbours are counted within 1.32 times the cation's usual distance to its three nearest anions, and their means are over the cations. The mean bond length averages each kind of bond's median. The formation energy is from the elements' crystals and molecules, whose runs had their own cutoff and k-meshes, with no correction. The electrons' responses are plain r²SCAN's. ε∞ is from our DFT code, by perturbation theory on a 3×3×3 mesh, with the cells as VASP had relaxed them. The ions' part of κ is VASP's, with Born charges from a finite field at one k-point. The spectrum is VASP's, of independent electrons on a 3×3×3 mesh, with the empty bands raised by HSE06's shift. Tauc's line is fitted where α is 30,000 to 200,000 per cm, and no gap is given where it ends well below the cells' lowest transitions. The index is at 633 nm, from our DFT code's ε∞, with that spectrum's dispersion.", "check_against_measurements": {"summary": "Against measurements on dense films and bulk glasses of oxides and oxynitrides, this method's mean error, and its root-mean-square error in a change, were: density 1% low and 5% (45 cases); Young's modulus 18% low and 21% (29 cases); index 1% high and 3% (34 cases); dielectric constant κ 3% low and 37% (76 cases); Tauc gap 13% low and 23% (31 cases, and 1 with no value). Over amorphous materials of all sorts, they were 1% high and 2% for 50 bond lengths, and 1% high and 13% for 53 coordination numbers. No formation energy or thermal conductivity was compared. Those cases had ε∞ from VASP's finite field at one k-point, so the index and κ with our DFT code's ε∞ haven't been compared with measurements.", "properties": {"density": {"bar": "met", "least_change_taken_as_resolved": "12%"}, "Young's modulus": {"bar": "missed, with an error in a change of 21% (23% among films), against a bar of 11% and 64% for predicting no change", "least_change_taken_as_resolved": "26%"}, "refractive index": {"bar": "missed, with an error in a change of 4.1% among films, against a bar of 3.5% and 19% for predicting no change", "least_change_taken_as_resolved": "7%"}, "dielectric constant κ": {"bar": "missed, with an error in a change of 37% (45% among films), against a bar of 15% and 90% for predicting no change", "least_change_taken_as_resolved": "57%"}, "mean bond length": {"bar": "missed, with an error in a change of 2.7% among films, against a bar of 2% and 22% for predicting no change", "least_change_taken_as_resolved": "4%"}, "mean coordination number": {"bar": "missed, with an error in a change of 13% (15% among films), against a bar of 10% and 69% for predicting no change", "least_change_taken_as_resolved": "17%"}}}, "atoms_in_the_cell": {"Ga": 13, "In": 9, "O": 59, "Zn": 12, "Zr": 7}, "density_g_per_cm3": 5.562, "youngs_modulus_gpa": 87.316, "mean_coordination": 4.854, "mean_bond_length_angstrom": 2.016, "formation_energy_ev_per_atom": -2.175, "static_dielectric_constant": 15.081, "refractive_index": 2.038, "bulk_modulus_gpa": 91.519, "shear_modulus_gpa": 32.557, "electronic_dielectric_constant": 3.999, "hse06_gap_between_levels_at_gamma_ev": 3.225, "failures": [], "structure_from_the_learned_potential": {"cubic_cell_side_angstrom": 10.891, "positions_angstrom": {"Ga": [[5.84, 1.853, 0.838], [6.084, 2.845, 8.284], [8.297, 2.206, 9.986], [8.537, 2.481, 2.308], [7.509, 10.181, 10.487], [2.464, 4.84, 7.7], [10.564, 2.812, 8.278], [2.054, 6.135, 1.246], [5.921, 7.975, 8.653], [6.865, 5.788, 6.832], [7.154, 10.416, 2.736], [0.322, 5.92, 3.762], [0.053, 3.9, 0.201]], "In": [[6.709, 5.339, 3.298], [7.925, 5.456, 10.198], [2.664, 2.476, 10.42], [7.658, 9.774, 5.59], [8.565, 7.709, 1.767], [4.695, 4.985, 10.295], [7.62, 2.676, 5.658], [5.307, 7.648, 1.075], [0.075, 7.9, 10.657]], "O": [[8.92, 0.472, 10.338], [5.354, 1.876, 5.403], [3.215, 4.713, 6.03], [7.316, 5.919, 1.368], [1.822, 9.043, 6.94], [4.691, 1.685, 8.484], [3.521, 9.986, 3.146], [10.681, 8.338, 8.563], [8.308, 0.757, 5.502], [4.738, 4.687, 3.732], [3.386, 7.86, 5.132], [0.003, 6.364, 5.62], [5.782, 6.828, 10.099], [7.331, 9.119, 9.008], [3.178, 0.653, 0.348], [7.642, 1.932, 8.32], [5.502, 6.988, 7.158], [1.148, 9.191, 3.094], [8.465, 9.214, 3.607], [0.82, 0.562, 1.838], [9.646, 6.635, 3.214], [6.388, 4.089, 9.609], [0.834, 4.04, 7.556], [3.28, 4.055, 9.153], [7.055, 9.256, 1.183], [8.988, 7.238, 10.576], [1.871, 7.921, 0.799], [8.034, 6.098, 8.197], [4.515, 9.156, 8.373], [1.989, 6.177, 3.104], [6.245, 3.967, 6.749], [1.88, 3.631, 1.245], [0.02, 9.96, 5.227], [5.817, 7.364, 3.032], [0.472, 4.092, 4.075], [3.88, 5.858, 1.082], [3.059, 2.24, 3.311], [3.075, 0.258, 5.466], [7.507, 2.656, 0.741], [9.392, 3.761, 9.817], [2.318, 6.613, 8.036], [10.011, 9.23, 1.314], [5.834, 0.926, 2.411], [6.004, 10.113, 4.339], [10.802, 1.36, 4.107], [0.524, 5.702, 0.269], [7.555, 5.797, 5.145], [8.646, 0.649, 2.464], [10.186, 3.07, 1.708], [6.065, 0.501, 10.463], [1.006, 9.979, 10.328], [0.636, 2.498, 9.95], [8.442, 8.208, 6.475], [2.625, 0.318, 8.545], [10.761, 0.971, 7.757], [4.543, 3.112, 0.636], [7.666, 3.385, 3.637], [9.522, 3.064, 6.578], [4.14, 9.232, 0.371]], "Zn": [[4.841, 8.566, 4.078], [3.574, 7.815, 7.175], [4.65, 3.653, 5.451], [8.797, 7.892, 8.391], [0.724, 7.299, 7.159], [10.189, 1.047, 5.914], [3.347, 5.967, 4.528], [3.732, 1.02, 7.023], [10.762, 4.349, 5.906], [3.724, 3.89, 2.263], [9.042, 7.079, 5.053], [10.509, 0.144, 0.38]], "Zr": [[0.996, 2.5, 2.906], [4.261, 10.646, 9.733], [10.313, 10.327, 3.26], [4.401, 0.864, 3.919], [2.311, 9.844, 1.396], [0.896, 10.235, 8.325], [2.019, 9.499, 4.914]]}}, "structure_relaxed_by_dft": {"cubic_cell_side_angstrom": 10.874, "positions_angstrom": {"Ga": [[5.822, 1.851, 0.84], [6.051, 2.847, 8.275], [8.251, 2.2, 9.957], [8.519, 2.477, 2.317], [7.518, 10.161, 10.478], [2.458, 4.838, 7.696], [10.536, 2.808, 8.274], [2.05, 6.104, 1.235], [5.922, 7.966, 8.635], [6.869, 5.779, 6.814], [7.137, 10.399, 2.744], [0.318, 5.912, 3.752], [0.045, 3.891, 0.198]], "In": [[6.719, 5.323, 3.291], [7.924, 5.444, 10.186], [2.665, 2.478, 10.41], [7.644, 9.772, 5.601], [8.543, 7.699, 1.76], [4.699, 4.988, 10.279], [7.612, 2.67, 5.69], [5.283, 7.643, 1.077], [0.075, 7.885, 10.639]], "O": [[8.919, 0.483, 10.308], [5.286, 1.832, 5.466], [3.184, 4.693, 6.015], [7.319, 5.881, 1.363], [1.821, 9.017, 6.919], [4.665, 1.687, 8.502], [3.521, 9.962, 3.143], [10.671, 8.329, 8.553], [8.296, 0.763, 5.468], [4.745, 4.679, 3.741], [3.382, 7.839, 5.123], [0.006, 6.373, 5.605], [5.786, 6.825, 10.09], [7.332, 9.114, 8.986], [3.185, 0.659, 0.343], [7.614, 1.922, 8.271], [5.487, 6.961, 7.151], [1.143, 9.165, 3.074], [8.454, 9.193, 3.618], [0.831, 0.567, 1.83], [9.618, 6.618, 3.196], [6.39, 4.085, 9.598], [0.812, 4.064, 7.575], [3.281, 4.052, 9.145], [7.037, 9.237, 1.189], [8.969, 7.231, 10.557], [1.886, 7.898, 0.785], [8.038, 6.068, 8.188], [4.516, 9.151, 8.349], [1.993, 6.168, 3.096], [6.222, 3.964, 6.733], [1.877, 3.658, 1.247], [0.002, 9.928, 5.217], [5.834, 7.348, 3.025], [0.482, 4.083, 4.079], [3.891, 5.853, 1.092], [3.063, 2.245, 3.289], [3.023, 0.261, 5.446], [7.492, 2.665, 0.745], [9.375, 3.741, 9.787], [2.32, 6.613, 8.054], [9.995, 9.225, 1.297], [5.82, 0.929, 2.419], [5.984, 10.1, 4.348], [10.787, 1.345, 4.089], [0.507, 5.698, 0.25], [7.565, 5.779, 5.129], [8.633, 0.641, 2.444], [10.169, 3.076, 1.716], [6.072, 0.505, 10.442], [1.026, 9.964, 10.307], [0.634, 2.466, 9.952], [8.374, 8.177, 6.474], [2.626, 0.314, 8.508], [10.749, 0.971, 7.743], [4.536, 3.122, 0.635], [7.628, 3.358, 3.656], [9.507, 3.063, 6.571], [4.139, 9.23, 0.372]], "Zn": [[4.84, 8.541, 4.073], [3.574, 7.802, 7.17], [4.635, 3.641, 5.447], [8.795, 7.874, 8.381], [0.729, 7.28, 7.155], [10.185, 1.039, 5.899], [3.343, 5.951, 4.519], [3.743, 1.038, 6.988], [10.746, 4.353, 5.906], [3.73, 3.906, 2.265], [9.028, 7.097, 5.036], [10.525, 0.193, 0.349]], "Zr": [[0.999, 2.499, 2.902], [4.264, 10.643, 9.698], [10.294, 10.299, 3.24], [4.379, 0.852, 3.916], [2.31, 9.821, 1.377], [0.899, 10.216, 8.302], [2.009, 9.467, 4.897]]}}, "run_times": ["melt and quench on the learned potential PET-MAD-S 1.6, 5 runs (98 to 102 atoms): 2,147 to 3,489 s each on 16 vCPUs (AMD EPYC, Intel Xeon).", "r²SCAN response to a field in our DFT code, 4 runs (98 to 100 atoms): 28 to 42 s each on one H100."]}